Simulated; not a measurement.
{"formula": "Cs2PbUS4", "space_group": "P2/m", "property": "Bader charges", "method": {"name": "r²SCAN+rVV10, with Bader's analysis of the density", "program": "our DFT code", "known_error": "In our tests on over 100 crystals, our DFT code's and VASP's mean charges of an element differed by 0.01 e in the median, and by about 0.3 e at most, in perchlorates, where our DFT code's match a calculation with all the electrons."}, "notes": ["Sites are numbered by element in the order of the structure's list, and are given only where an element's atoms differ by 0.05 e or more.", "A Bader charge is not an oxidation state: in a salt it's usually smaller, and in an alloy it also counts how the atoms share the space.", "Our own script averages the atoms' charges, and gives any maximum of the density on a bond between two like atoms of a non-metal or metalloid to those atoms.", "The values leave out spin–orbit coupling.", "The remaining notes are on the crystal's structure and ground state.", "A partly filled 5f shell has several states in r²SCAN, and a calculation can end in one that is up to 0.1 eV per atom above the lowest, with another gap and another ranking of the magnetic orders.", "The ground state's moments on uranium are the spins alone, without the orbital moments that spin–orbit coupling brings. The real moments on uranium, and their order, may be quite different, or they may vanish.", "r²SCAN puts the filled 5f levels of uranium too high and the empty ones too low, so the real gap may be much wider than r²SCAN's.", "r²SCAN+rVV10 can choose the wrong magnetic order, or give one to a crystal that really has none."], "caution": "The crystal's structure or ground state is in some doubt; see the notes after the results.", "structure": {"cell": {"a": 7.349, "b": 4.211, "c": 8.295, "beta": 106.66}, "sites": [["Cs", "1a", 0, 0, 0], ["Cs", "1e", 0.5, 0.5, 0], ["Pb", "1f", 0, 0.5, 0.5], ["U", "1g", 0.5, 0, 0.5], ["S", "2m", 0.2592, 0, 0.6881], ["S", "2n", 0.2916, 0.5, 0.3158]], "relaxed_in": "r²SCAN+rVV10", "starting_structure": "a calculated one from the Alexandria database"}, "values": {"mean_charges_e": {"Cs": 0.79, "Pb": 1.06, "U": 2.12, "S": -1.19}, "charges_of_unlike_sites_e": {"S1": -1.16, "S2": -1.22}, "mean_basin_volumes_Å3": {"Cs": 36.9, "Pb": 25.3, "U": 20.4, "S": 31.6}}, "ground_state": {"method": "r²SCAN+rVV10", "program": "our DFT code", "energy_above_hull_meV_per_atom": 0, "magnetic_order": "antiferromagnetic", "kind_of_order_is_decided_in_this_method": false}, "notes_on_the_results": {"notes": ["The remaining notes are on the crystal's structure and ground state.", "The magnetic order is undecided, since the lowest states are too close to rank with confidence.", "The gap depends on the order: in r²SCAN+rVV10 and on the same k-points, another state, with a net moment of 2.0 μB per formula unit, has a gap that is 0.05 eV narrower."]}, "run_times": {"this_property": ["Our DFT code, r²SCAN+rVV10 single point with Bader charges (16 atoms, 80 k-points, spin-polarised): 39 s on 16 vCPUs (AMD EPYC)."]}}